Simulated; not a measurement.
{"material": "amorphous Si₀.₇Hf₀.₃O₂ on Ga₂AsP", "family": "amorphous insulators on silicon, germanium and other cubic channels", "design": {"channel": "Ga2AsP", "host": "Si", "guest": "Hf", "share": 0.3, "nitrogen": 0}, "what": "one periodic stack of amorphous Si₀.₇Hf₀.₃O₂ and Ga₂AsP(001), with two interfaces", "formula": "Ga48Hf13As20O100P20Si31", "method": "A stack is periodic, with two abrupt interfaces on Ga₂AsP(001), and has no native oxide, interlayer, hydrogen or fixed charge. Both of the channel's faces end in Ga. The insulator has just enough extra anions to take the electrons of the faces' cut bonds. The channel is an unstrained, ordered cell of eight atoms, and not a random alloy. The insulator was melted and quenched between the faces by the learned potential PET-MAD, with every mass set to 25 u, under restraints that keep the channel whole, its back bonds free of anions, the anions apart and the film unpolarised. Then r²SCAN relaxed it for up to about eight steps at one k-point, with the channel's inner planes held, and lined up the two sides by the potentials at their atoms. The insulator's edges are medians over 6 cells of the glass alone, which PET-MAD quenched and r²SCAN relaxed. They are from PBE0 with 1/ε∞ of exact exchange, in one snapshot of PET-MAD's zero-point and 300 K vibrations. The channel's edges are HSE06's at r²SCAN's lattice, with the valence edge raised as spin–orbit coupling raises r²SCAN's. The code is our DFT code, but for the channel's lattice and spin–orbit shift and the glass's ε∞, which are VASP's.", "check_against_measurements": {"summary": "This method failed its check, against internal photoemission from one group on 12 channels and photoemission from seven groups on silicon. Between channels, a change in the insulator's conduction edge over the channel's valence edge was 0.68 eV off (root mean square), where 0.5 was allowed and predicting no change gives 0.70. A change of insulator was 0.69 eV off for electrons, against 0.64, and 0.87 for holes, against 0.92. Without silica, both were about twice as far off as predicting no change. Against internal photoemission, the conduction edges of insulators other than silica lay 0.5 eV too low on silicon, on average, and 0.5 eV too high on germanium. Barriers for holes were 0.7 eV too high on average, and Al₂O₃'s and HfO₂'s on silicon 0.9 to 2.3 eV too high. Nine of the alloy channels weren't compared, SiGe among them. The channel's gap, which the barrier for electrons subtracts, is unchecked, as are the density, the permittivity and the bonds.", "properties": {}}, "caveats": ["The potential feels no long-range field, and it sets where the ions near the interface end up, and so the interface's dipole. Melting eight pairs again in r²SCAN moved their mean barriers by up to 0.7 eV, and the standard errors leave that out.", "A stack has a gap if r²SCAN gives it over 0.3 eV at its one k-point. The others are averaged in, and the mean is unsound if they are the majority.", "By our own rule, a cell is partly crystallised if its cations' strongest Bragg peak is over half a perfect crystal's. Glassy ones have 0.15 to 0.4 of it, and some lie between.", "The hybrid's gaps of these glasses can miss those of real films by about 2 eV either way. Silica's is 9.9 eV against a measured 8.9 (Afanas'ev and Stesmans, 2000)."], "this_stack": {"electron_barrier_ev": 2.748, "hole_barrier_ev": 3.883, "r2scan_gap_at_one_k_point_ev": 1.854}, "mean_of_all_stacks": {"electron_barrier_ev": 2.829, "hole_barrier_ev": 3.803, "percent_with_a_gap": 100.0}, "partly_crystallised": false, "strongest_bragg_peak_of_the_cations": 0.223, "mean_atom_of_the_channel_faces": {"bonds_to_insulator_anions": 1.875, "bonds_to_insulator_cations": 0.0, "bonds_along_the_face": 0.0, "share_with_under_four_bonds": 0.188}, "largest_force_left_ev_angstrom": 0.116, "quench_ps": 13.8, "structure_from_learned_potential": {"lattice_angstrom": [[11.115, 0.0, 0.0], [0.0, 11.115, 0.0], [0.0, 0.0, 33.13]], "sites_fractional": [["Ga", 0.9758, 0.9481, 0.4296], ["Ga", 0.2833, 0.2827, 0.4043], ["Ga", 0.0349, 0.5268, 0.4098], ["Ga", 0.2314, 0.7347, 0.421], ["Ga", 0.5396, 0.0273, 0.4153], ["Ga", 0.7344, 0.2384, 0.4214], ["Ga", 0.5113, 0.4873, 0.4138], ["Ga", 0.7597, 0.7556, 0.4127], ["P", 0.1256, 0.3741, 0.3737], ["As", 0.3733, 0.1102, 0.377], ["P", 0.1194, 0.8699, 0.3802], ["As", 0.3798, 0.6278, 0.379], ["P", 0.634, 0.3676, 0.3746], ["As", 0.8836, 0.1171, 0.3853], ["P", 0.627, 0.8775, 0.3757], ["As", 0.8778, 0.62, 0.3731], ["Ga", 0.9969, 0.24, 0.3367], ["Ga", 0.2362, 0.991, 0.3359], ["Ga", 0.0078, 0.7515, 0.3348], ["Ga", 0.2532, 0.508, 0.3344], ["Ga", 0.5048, 0.2475, 0.3349], ["Ga", 0.7535, 0.0076, 0.3369], ["Ga", 0.5034, 0.7508, 0.3356], ["Ga", 0.7451, 0.4967, 0.3339], ["P", 0.125, 0.125, 0.2936], ["As", 0.375, 0.375, 0.2936], ["P", 0.125, 0.625, 0.2936], ["As", 0.375, 0.875, 0.2936], ["P", 0.625, 0.125, 0.2936], ["As", 0.875, 0.375, 0.2936], ["P", 0.625, 0.625, 0.2936], ["As", 0.875, 0.875, 0.2936], ["Ga", 0.0044, 0.0, 0.2516], ["Ga", 0.2456, 0.25, 0.2516], ["Ga", 0.0044, 0.5, 0.2516], ["Ga", 0.2456, 0.75, 0.2516], ["Ga", 0.5044, 0.0, 0.2516], ["Ga", 0.7456, 0.25, 0.2516], ["Ga", 0.5044, 0.5, 0.2516], ["Ga", 0.7456, 0.75, 0.2516], ["P", 0.125, 0.375, 0.2097], ["As", 0.375, 0.125, 0.2097], ["P", 0.125, 0.875, 0.2097], ["As", 0.375, 0.625, 0.2097], ["P", 0.625, 0.375, 0.2097], ["As", 0.875, 0.125, 0.2097], ["P", 0.625, 0.875, 0.2097], ["As", 0.875, 0.625, 0.2097], ["Ga", 0.0044, 0.25, 0.1678], ["Ga", 0.2456, 0.0, 0.1678], ["Ga", 0.0044, 0.75, 0.1678], ["Ga", 0.2456, 0.5, 0.1678], ["Ga", 0.5044, 0.25, 0.1678], ["Ga", 0.7456, 0.0, 0.1678], ["Ga", 0.5044, 0.75, 0.1678], ["Ga", 0.7456, 0.5, 0.1678], ["P", 0.125, 0.125, 0.1258], ["As", 0.375, 0.375, 0.1258], ["P", 0.125, 0.625, 0.1258], ["As", 0.375, 0.875, 0.1258], ["P", 0.625, 0.125, 0.1258], ["As", 0.875, 0.375, 0.1258], ["P", 0.625, 0.625, 0.1258], ["As", 0.875, 0.875, 0.1258], ["Ga", 0.0037, 0.0025, 0.0814], ["Ga", 0.2447, 0.2444, 0.0823], ["Ga", 0.0075, 0.5057, 0.0819], ["Ga", 0.2454, 0.747, 0.0817], ["Ga", 0.5046, 0.9992, 0.0846], ["Ga", 0.7447, 0.2519, 0.085], ["Ga", 0.5027, 0.5045, 0.085], ["Ga", 0.7519, 0.7501, 0.0843], ["P", 0.1311, 0.3769, 0.0401], ["As", 0.3767, 0.1161, 0.0409], ["P", 0.1273, 0.8742, 0.0392], ["As", 0.3803, 0.6212, 0.0389], ["P", 0.6283, 0.3856, 0.0451], ["As", 0.8699, 0.1347, 0.0407], ["P", 0.6346, 0.8816, 0.0448], ["As", 0.8864, 0.6423, 0.04], ["Ga", 0.9661, 0.2987, 0.0032], ["Ga", 0.2494, 0.991, 0.9959], ["Ga", 0.0221, 0.7575, 0.9901], ["Ga", 0.2882, 0.4594, 0.9984], ["Ga", 0.5036, 0.2597, 0.007], ["Ga", 0.715, 0.033, 0.0003], ["Ga", 0.533, 0.7412, 0.0049], ["Ga", 0.758, 0.5058, 0.0045], ["O", 0.8597, 0.9168, 0.8855], ["O", 0.6913, 0.1769, 0.735], ["Si", 0.0479, 0.1085, 0.9483], ["O", 0.7147, 0.636, 0.5078], ["O", 0.8768, 0.1033, 0.6], ["O", 0.5756, 0.3777, 0.7416], ["Hf", 0.8053, 0.135, 0.6947], ["O", 0.3505, 0.6529, 0.8333], ["O", 0.1131, 0.3251, 0.5509], ["Hf", 0.6296, 0.1398, 0.9199], ["O", 0.1169, 0.764, 0.8411], ["O", 0.997, 0.3604, 0.4847], ["Si", 0.5216, 0.1329, 0.5999], ["O", 0.7762, 0.743, 0.6436], ["O", 0.4335, 0.8279, 0.8904], ["O", 0.8383, 0.4301, 0.8572], ["O", 0.3747, 0.7586, 0.5404], ["Si", 0.7289, 0.833, 0.6794], ["O", 0.8265, 0.5796, 0.7912], ["O", 0.1031, 0.5514, 0.5218], ["O", 0.3128, 0.8892, 0.6174], ["Si", 0.6571, 0.2829, 0.7665], ["O", 0.5982, 0.6177, 0.7491], ["O", 0.4375, 0.5255, 0.7001], ["O", 0.733, 0.9925, 0.9454], ["Hf", 0.9266, 0.381, 0.91], ["O", 0.8554, 0.8474, 0.4429], ["Si", 0.5677, 0.0833, 0.8203], ["O", 0.4517, 0.9547, 0.4989], ["Si", 0.8053, 0.5917, 0.5426], ["O", 0.5051, 0.532, 0.8997], ["O", 0.1491, 0.1124, 0.9821], ["O", 0.5308, 0.2919, 0.9015], ["O", 0.0176, 0.8325, 0.937], ["O", 0.0255, 0.3703, 0.6224], ["Si", 0.1054, 0.9438, 0.5173], ["Si", 0.3192, 0.5103, 0.8154], ["O", 0.6549, 0.144, 0.5791], ["Si", 0.0108, 0.0411, 0.601], ["Si", 0.2419, 0.893, 0.7469], ["O", 0.9225, 0.6761, 0.5476], ["O", 0.197, 0.1614, 0.833], ["Si", 0.2816, 0.0463, 0.8225], ["O", 0.1293, 0.6184, 0.4386], ["O", 0.9395, 0.0191, 0.9598], ["O", 0.8636, 0.2874, 0.6738], ["O", 0.6212, 0.5661, 0.6528], ["O", 0.4237, 0.0767, 0.8238], ["Hf", 0.5076, 0.6866, 0.8671], ["Si", 0.8586, 0.3406, 0.5018], ["Si", 0.3728, 0.0599, 0.5214], ["O", 0.5158, 0.0422, 0.6378], ["O", 0.997, 0.2464, 0.9497], ["O", 0.1163, 0.8718, 0.7231], ["O", 0.5253, 0.5007, 0.4737], ["O", 0.2292, 0.3897, 0.4847], ["O", 0.8149, 0.7964, 0.7185], ["Si", 0.7227, 0.6809, 0.9368], ["Si", 0.1253, 0.2928, 0.5983], ["O", 0.2552, 0.4875, 0.9432], ["O", 0.5913, 0.2195, 0.8042], ["O", 0.7741, 0.3383, 0.4629], ["Si", 0.6073, 0.6253, 0.4762], ["O", 0.1434, 0.6842, 0.585], ["O", 0.6184, 0.1638, 0.982], ["Si", 0.4224, 0.9127, 0.9304], ["Hf", 0.6579, 0.4262, 0.8891], ["O", 0.8173, 0.7801, 0.9549], ["O", 0.1076, 0.796, 0.5168], ["O", 0.1857, 0.5582, 0.8015], ["O", 0.5886, 0.8324, 0.6859], ["Si", 0.3922, 0.3701, 0.5991], ["O", 0.3304, 0.4188, 0.8515], ["O", 0.3846, 0.1819, 0.4949], ["O", 0.7286, 0.5964, 0.5837], ["O", 0.7822, 0.9674, 0.67], ["O", 0.6597, 0.6287, 0.4305], ["O", 0.0289, 0.9761, 0.5579], ["O", 0.6459, 0.6363, 0.9776], ["Si", 0.7898, 0.1978, 0.5766], ["Si", 0.8691, 0.9104, 0.934], ["O", 0.9453, 0.0661, 0.7198], ["O", 0.3439, 0.9104, 0.7124], ["O", 0.052, 0.9944, 0.4755], ["Si", 0.408, 0.8136, 0.4963], ["O", 0.2546, 0.2467, 0.9051], ["O", 0.0366, 0.5211, 0.9135], ["O", 0.4238, 0.7078, 0.6448], ["Si", 0.7461, 0.6045, 0.6318], ["O", 0.4042, 0.4885, 0.7773], ["O", 0.8517, 0.5136, 0.6456], ["O", 0.4135, 0.5019, 0.6196], ["O", 0.4059, 0.3551, 0.9749], ["O", 0.2127, 0.6935, 0.9101], ["Hf", 0.7222, 0.8875, 0.8463], ["O", 0.4758, 0.0451, 0.9242], ["O", 0.4277, 0.0892, 0.5654], ["O", 0.6203, 0.1369, 0.4417], ["O", 0.1074, 0.1505, 0.6051], ["O", 0.763, 0.5466, 0.9215], ["Si", 0.7769, 0.4626, 0.8143], ["O", 0.2377, 0.0056, 0.5243], ["Si", 0.8858, 0.3745, 0.6362], ["O", 0.7771, 0.3504, 0.7827], ["O", 0.3061, 0.8079, 0.4624], ["O", 0.8285, 0.8365, 0.8046], ["Hf", 0.734, 0.7171, 0.7734], ["O", 0.2772, 0.923, 0.9433], ["Si", 0.0682, 0.6787, 0.5429], ["O", 0.0179, 0.9538, 0.64], ["Hf", 0.3982, 0.3569, 0.4933], ["O", 0.245, 0.0074, 0.7767], ["Hf", 0.3711, 0.3766, 0.9094], ["O", 0.6614, 0.7481, 0.8983], ["O", 0.4065, 0.3927, 0.5512], ["Si", 0.2123, 0.7004, 0.813], ["O", 0.6383, 0.4823, 0.8318], ["O", 0.6176, 0.7439, 0.8226], ["Hf", 0.3104, 0.734, 0.5944], ["Si", 0.1101, 0.4103, 0.5116], ["O", 0.8684, 0.4107, 0.9772], ["O", 0.2596, 0.7728, 0.774], ["Si", 0.1465, 0.1985, 0.8769], ["O", 0.2538, 0.9474, 0.8559], ["Hf", 0.9696, 0.9111, 0.6958], ["O", 0.8357, 0.2229, 0.5305], ["O", 0.035, 0.2887, 0.8737], ["O", 0.6429, 0.0638, 0.8636], ["O", 0.4023, 0.3607, 0.4298], ["O", 0.1161, 0.6273, 0.9805], ["O", 0.4865, 0.2695, 0.6141], ["Hf", 0.1532, 0.8527, 0.8938], ["O", 0.5256, 0.7424, 0.4811], ["O", 0.632, 0.974, 0.7977], ["Si", 0.1478, 0.5871, 0.9347], ["O", 0.0944, 0.075, 0.9024], ["O", 0.4859, 0.8436, 0.9668], ["O", 0.7974, 0.3252, 0.6005], ["O", 0.7567, 0.2827, 0.9114], ["Si", 0.5079, 0.5068, 0.7435], ["Si", 0.4775, 0.5745, 0.6568], ["O", 0.2584, 0.3301, 0.6122], ["O", 0.8411, 0.4565, 0.5307], ["Hf", 0.4348, 0.8984, 0.663]]}, "structure_after_r2scan": {"lattice_angstrom": [[11.115, 0.0, 0.0], [0.0, 11.115, 0.0], [0.0, 0.0, 33.13]], "sites_fractional": [["Ga", 0.9666, 0.95, 0.431], ["Ga", 0.2817, 0.2795, 0.405], ["Ga", 0.0332, 0.5266, 0.4101], ["Ga", 0.2239, 0.7368, 0.4233], ["Ga", 0.5392, 0.0233, 0.412], ["Ga", 0.7257, 0.2357, 0.423], ["Ga", 0.5047, 0.4887, 0.4163], ["Ga", 0.755, 0.7533, 0.4145], ["P", 0.1238, 0.3727, 0.3744], ["As", 0.371, 0.1088, 0.3765], ["P", 0.1138, 0.8707, 0.3815], ["As", 0.3746, 0.6292, 0.381], ["P", 0.6282, 0.3685, 0.3764], ["As", 0.8787, 0.1183, 0.3863], ["P", 0.6271, 0.8731, 0.3746], ["As", 0.8734, 0.6179, 0.3744], ["Ga", 0.9956, 0.2388, 0.3369], ["Ga", 0.2327, 0.9886, 0.336], ["Ga", 0.0053, 0.7496, 0.3355], ["Ga", 0.2516, 0.5072, 0.3351], ["Ga", 0.5038, 0.2474, 0.335], ["Ga", 0.7529, 0.0069, 0.3368], ["Ga", 0.5003, 0.7473, 0.3356], ["Ga", 0.7421, 0.4944, 0.3342], ["P", 0.125, 0.125, 0.2936], ["As", 0.375, 0.375, 0.2936], ["P", 0.125, 0.625, 0.2936], ["As", 0.375, 0.875, 0.2936], ["P", 0.625, 0.125, 0.2936], ["As", 0.875, 0.375, 0.2936], ["P", 0.625, 0.625, 0.2936], ["As", 0.875, 0.875, 0.2936], ["Ga", 0.0044, 0.0, 0.2516], ["Ga", 0.2456, 0.25, 0.2516], ["Ga", 0.0044, 0.5, 0.2516], ["Ga", 0.2456, 0.75, 0.2516], ["Ga", 0.5044, 0.0, 0.2516], ["Ga", 0.7456, 0.25, 0.2516], ["Ga", 0.5044, 0.5, 0.2516], ["Ga", 0.7456, 0.75, 0.2516], ["P", 0.125, 0.375, 0.2097], ["As", 0.375, 0.125, 0.2097], ["P", 0.125, 0.875, 0.2097], ["As", 0.375, 0.625, 0.2097], ["P", 0.625, 0.375, 0.2097], ["As", 0.875, 0.125, 0.2097], ["P", 0.625, 0.875, 0.2097], ["As", 0.875, 0.625, 0.2097], ["Ga", 0.0044, 0.25, 0.1678], ["Ga", 0.2456, 0.0, 0.1678], ["Ga", 0.0044, 0.75, 0.1678], ["Ga", 0.2456, 0.5, 0.1678], ["Ga", 0.5044, 0.25, 0.1678], ["Ga", 0.7456, 0.0, 0.1678], ["Ga", 0.5044, 0.75, 0.1678], ["Ga", 0.7456, 0.5, 0.1678], ["P", 0.125, 0.125, 0.1258], ["As", 0.375, 0.375, 0.1258], ["P", 0.125, 0.625, 0.1258], ["As", 0.375, 0.875, 0.1258], ["P", 0.625, 0.125, 0.1258], ["As", 0.875, 0.375, 0.1258], ["P", 0.625, 0.625, 0.1258], ["As", 0.875, 0.875, 0.1258], ["Ga", 0.0029, 0.0033, 0.0816], ["Ga", 0.2434, 0.2442, 0.0822], ["Ga", 0.0069, 0.5063, 0.0819], ["Ga", 0.245, 0.7467, 0.082], ["Ga", 0.5037, 0.9999, 0.0844], ["Ga", 0.7442, 0.2511, 0.085], ["Ga", 0.5018, 0.505, 0.085], ["Ga", 0.7504, 0.7507, 0.0845], ["P", 0.1278, 0.3758, 0.0401], ["As", 0.3733, 0.1149, 0.0404], ["P", 0.1248, 0.873, 0.0402], ["As", 0.3777, 0.6208, 0.039], ["P", 0.6258, 0.3835, 0.0453], ["As", 0.8671, 0.1326, 0.0403], ["P", 0.6328, 0.8809, 0.0446], ["As", 0.8823, 0.6408, 0.04], ["Ga", 0.9615, 0.2985, 0.0032], ["Ga", 0.2433, 0.9903, 0.9963], ["Ga", 0.0176, 0.7557, 0.9918], ["Ga", 0.285, 0.459, 0.9991], ["Ga", 0.5014, 0.2583, 0.007], ["Ga", 0.7112, 0.0316, 0.9997], ["Ga", 0.53, 0.7407, 0.0053], ["Ga", 0.7522, 0.5044, 0.0045], ["O", 0.8534, 0.9108, 0.8854], ["O", 0.6797, 0.1826, 0.7276], ["Si", 0.0389, 0.1067, 0.9488], ["O", 0.6968, 0.6507, 0.5099], ["O", 0.8521, 0.1201, 0.6095], ["O", 0.5606, 0.3767, 0.7416], ["Hf", 0.7957, 0.1463, 0.6872], ["O", 0.3372, 0.6522, 0.8333], ["O", 0.1044, 0.3297, 0.5518], ["Hf", 0.6227, 0.136, 0.9189], ["O", 0.1056, 0.7646, 0.8419], ["O", 0.9778, 0.3665, 0.4885], ["Si", 0.4976, 0.1449, 0.6035], ["O", 0.7398, 0.7501, 0.6434], ["O", 0.4247, 0.8237, 0.8916], ["O", 0.8292, 0.4254, 0.8554], ["O", 0.3568, 0.747, 0.5427], ["Si", 0.7053, 0.8405, 0.6803], ["O", 0.8098, 0.5746, 0.789], ["O", 0.0806, 0.5584, 0.525], ["O", 0.2978, 0.8839, 0.6172], ["Si", 0.6471, 0.2786, 0.7627], ["O", 0.5777, 0.616, 0.7497], ["O", 0.4151, 0.5221, 0.7015], ["O", 0.7247, 0.9875, 0.9448], ["Hf", 0.9186, 0.3786, 0.9093], ["O", 0.8497, 0.8457, 0.4448], ["Si", 0.5617, 0.0756, 0.8185], ["O", 0.4256, 0.9554, 0.5081], ["Si", 0.781, 0.5974, 0.545], ["O", 0.498, 0.5281, 0.8995], ["O", 0.1375, 0.1079, 0.9836], ["O", 0.5229, 0.2881, 0.9018], ["O", 0.0101, 0.8305, 0.9387], ["O", 0.0034, 0.3888, 0.6196], ["Si", 0.0791, 0.9534, 0.5217], ["Si", 0.3034, 0.5085, 0.8165], ["O", 0.6326, 0.1548, 0.5834], ["Si", 0.987, 0.0536, 0.6046], ["Si", 0.2208, 0.8937, 0.7481], ["O", 0.9004, 0.676, 0.5542], ["O", 0.1958, 0.1612, 0.8349], ["Si", 0.2754, 0.0433, 0.8238], ["O", 0.1223, 0.6192, 0.4403], ["O", 0.9292, 0.0179, 0.9592], ["O", 0.8617, 0.307, 0.6771], ["O", 0.5992, 0.5629, 0.6551], ["O", 0.418, 0.0701, 0.8238], ["Hf", 0.4957, 0.6832, 0.8674], ["Si", 0.8401, 0.344, 0.5052], ["Si", 0.3464, 0.0664, 0.5261], ["O", 0.4919, 0.0514, 0.6405], ["O", 0.9903, 0.2454, 0.9498], ["O", 0.0903, 0.8784, 0.727], ["O", 0.51, 0.5081, 0.4767], ["O", 0.2126, 0.4025, 0.4861], ["O", 0.7942, 0.7987, 0.7182], ["Si", 0.7148, 0.6762, 0.9363], ["Si", 0.1055, 0.3042, 0.5996], ["O", 0.2504, 0.4877, 0.9441], ["O", 0.5853, 0.2078, 0.7997], ["O", 0.7558, 0.33, 0.4669], ["Si", 0.5898, 0.6344, 0.478], ["O", 0.125, 0.6829, 0.5896], ["O", 0.615, 0.162, 0.9813], ["Si", 0.4141, 0.9107, 0.931], ["Hf", 0.6496, 0.4212, 0.8879], ["O", 0.8083, 0.7757, 0.9543], ["O", 0.0801, 0.8058, 0.5243], ["O", 0.1704, 0.557, 0.8029], ["O", 0.5667, 0.8462, 0.69], ["Si", 0.3699, 0.3785, 0.6011], ["O", 0.3153, 0.4199, 0.8535], ["O", 0.3584, 0.1853, 0.4976], ["O", 0.6979, 0.5978, 0.5849], ["O", 0.7647, 0.9703, 0.6699], ["O", 0.6468, 0.6332, 0.4329], ["O", 0.9953, 0.9957, 0.5602], ["O", 0.6394, 0.6326, 0.9777], ["Si", 0.7668, 0.2104, 0.5819], ["Si", 0.8614, 0.906, 0.9339], ["O", 0.9242, 0.0759, 0.7176], ["O", 0.317, 0.9136, 0.7121], ["O", 0.0331, 0.9992, 0.4786], ["Si", 0.3876, 0.8153, 0.5002], ["O", 0.2467, 0.2457, 0.9076], ["O", 0.0289, 0.518, 0.9155], ["O", 0.4077, 0.7129, 0.6493], ["Si", 0.719, 0.6101, 0.6327], ["O", 0.3885, 0.4831, 0.7788], ["O", 0.8327, 0.53, 0.6469], ["O", 0.3879, 0.5144, 0.6203], ["O", 0.4035, 0.356, 0.9756], ["O", 0.2029, 0.6925, 0.9107], ["Hf", 0.7151, 0.8807, 0.8463], ["O", 0.4689, 0.0424, 0.9242], ["O", 0.4012, 0.1066, 0.5694], ["O", 0.6156, 0.1277, 0.4418], ["O", 0.0822, 0.1638, 0.6091], ["O", 0.7546, 0.542, 0.9207], ["Si", 0.7658, 0.4556, 0.8123], ["O", 0.2105, 0.0149, 0.5307], ["Si", 0.869, 0.3911, 0.6382], ["O", 0.7664, 0.3439, 0.7806], ["O", 0.2834, 0.8129, 0.467], ["O", 0.8188, 0.8256, 0.8048], ["Hf", 0.7168, 0.7138, 0.7729], ["O", 0.2691, 0.9211, 0.9439], ["Si", 0.046, 0.6828, 0.5481], ["O", 0.9993, 0.9608, 0.6419], ["Hf", 0.3792, 0.361, 0.4949], ["O", 0.2314, 0.005, 0.7788], ["Hf", 0.3643, 0.3752, 0.9104], ["O", 0.6512, 0.743, 0.8983], ["O", 0.3862, 0.3958, 0.5533], ["Si", 0.1985, 0.6996, 0.8131], ["O", 0.6276, 0.4727, 0.8304], ["O", 0.6066, 0.7383, 0.8233], ["Hf", 0.2952, 0.7249, 0.5969], ["Si", 0.0935, 0.4184, 0.5134], ["O", 0.8622, 0.4089, 0.9775], ["O", 0.2421, 0.7701, 0.7732], ["Si", 0.1412, 0.1977, 0.8782], ["O", 0.2478, 0.9451, 0.8575], ["Hf", 0.9471, 0.9165, 0.6975], ["O", 0.8224, 0.2311, 0.5371], ["O", 0.0295, 0.2874, 0.8739], ["O", 0.637, 0.0604, 0.8622], ["O", 0.3949, 0.3609, 0.4323], ["O", 0.1124, 0.6264, 0.9817], ["O", 0.4651, 0.2818, 0.6187], ["Hf", 0.1434, 0.8517, 0.8945], ["O", 0.5061, 0.751, 0.4819], ["O", 0.6234, 0.9629, 0.797], ["Si", 0.141, 0.5854, 0.9358], ["O", 0.0873, 0.0741, 0.903], ["O", 0.477, 0.8442, 0.9682], ["O", 0.7697, 0.3371, 0.6063], ["O", 0.7497, 0.28, 0.911], ["Si", 0.4895, 0.5033, 0.7442], ["Si", 0.4562, 0.5773, 0.6592], ["O", 0.237, 0.3401, 0.6158], ["O", 0.813, 0.462, 0.5323], ["Hf", 0.4134, 0.9034, 0.664]]}, "definitions": "The barrier for holes is the channel's valence edge less the insulator's, and that for electrons is the insulator's conduction edge less the channel's. By our own rule, the glass's valence edge passes over one filled level for every 20 anions, which in oxides usually puts it 0.2 to 0.7 eV under the highest, and with nitrogen can put it further. Its conduction edge passes over up to as many empty levels that are spread over fewer than ten atoms.", "run_times": ["r²SCAN and HSE06 on the channel's crystal in our DFT code (8 atoms): 49 s on 16 vCPUs (AMD EPYC).", "melt, quench and vibrations of the glass with PET-MAD, 6 runs (111 atoms): 2,100 to 2,562 s each on 4 vCPUs (AMD EPYC).", "r²SCAN relaxation of the glass in our DFT code, 6 runs (111 atoms): 136 to 384 s each on 16 vCPUs (AMD EPYC, Intel Xeon).", "levels of the glass in our DFT code, once with HSE06 and twice with dielectric-dependent PBE0, 6 runs (111 atoms): 381 to 595 s each on 16 vCPUs (AMD EPYC, Intel Xeon).", "melt and quench of the insulator on the channel with PET-MAD, 10 runs (232 atoms): 593 to 1,825 s each on 16 vCPUs (AMD EPYC, Intel Xeon).", "r²SCAN relaxation of the stack in our DFT code, 10 runs (232 atoms): 193 to 755 s each on 16 vCPUs (AMD EPYC, Intel Xeon)."]}